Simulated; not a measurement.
{"material": "amorphous Ge₀.₆Ba₀.₄O₁.₆ on 4H-SiC", "family": "amorphous insulators on GaN and silicon carbide", "design": {"channel": "4H-SiC", "host": "Ge", "guest": "Ba", "share": 0.4, "nitrogen": 0}, "what": "one cell of amorphous Ge₀.₆Ba₀.₄O₁.₆", "formula": "Ba16Ge24O64", "method": "Quenched from the melt with the learned potential PET-MAD, which also gave the vibrations, and relaxed with its cell in r²SCAN (our DFT code). The gap with vibrations is from one snapshot, so its difference from the gap at rest is noisy. A gap is at Γ. It passes over one filled level for every 20 anions, and up to as many empty ones that are spread over fewer than ten atoms. The optical permittivity is from r²SCAN in VASP.", "check_against_measurements": {"summary": "Barriers for holes were compared with 18 photoemission values from three groups, mostly of simple oxides on GaN. A change of insulator within one group's values was 0.63 eV off, against 1.03 eV for predicting no change, but among the metal oxides alone it was hardly better than predicting no change. Barriers for electrons failed the same check (1.6 eV off, no better than no change), and oxynitrides, the interface's own dipole and the other properties are unchecked.", "properties": {"barrier for holes": {"bar": "missed, with an error in a change of 0.63 eV, where 0.5 was allowed and predicting no change gives 1.03", "least_change_taken_as_resolved": "0.65 eV"}}, "failed": {"barrier for electrons": "an error in a change of 1.63 eV, against a bar of 0.50 and 1.60 for predicting no change"}}, "known_limit": "Against 12 measured cases on GaN and SiC, ten of this method's conduction edges were within about 0.8 eV, as often high as low. MgO's was about 3 eV too low, and that of an oxide of Al and Ti 1.5 eV too high. So a change in the barrier for electrons between insulators was no better than predicting none.", "caveats": ["By our own rule, a cell is partly crystallised if its cations' strongest Bragg peak is over half a perfect crystal's. Glassy ones have 0.15 to 0.4 of it, and some lie between.", "The hybrid's gaps of these glasses can miss those of real films by about 2 eV either way. Silica's is 9.9 eV against a measured 8.9 (Afanas'ev and Stesmans, 2000), and MgO's barriers on GaN are 2.3 eV for holes and 0.1 for electrons, against a measured 1.2 and 2.8 (Supardan and colleagues, 2019)."], "quench_ps": 13.8, "partly_crystallised": false, "density_g_cm3": 4.583, "optical_permittivity_zz": 2.942, "gap_ev": {"r2scan": 3.664, "hse06": 4.749, "dielectric_dependent_pbe0": 6.379, "dielectric_dependent_pbe0_with_vibrations": 6.04}, "cations": {"Ba": {"anions_around": 6.75, "median_bond_angstrom": 2.773}, "Ge": {"anions_around": 4.208, "median_bond_angstrom": 1.771}}, "largest_force_left_ev_angstrom": 0.172, "structure_from_learned_potential": {"lattice_angstrom": [[12.316, 0.0, 0.0], [0.0, 12.316, 0.0], [0.0, 0.0, 12.316]], "sites_fractional": [["O", 0.9209, 0.9701, 0.1642], ["O", 0.7529, 0.6414, 0.9524], ["Ge", 0.2434, 0.5106, 0.0221], ["O", 0.7296, 0.8307, 0.0993], ["Ba", 0.6956, 0.1545, 0.1861], ["Ge", 0.4913, 0.5011, 0.9884], ["O", 0.0592, 0.3825, 0.6817], ["O", 0.1392, 0.4653, 0.9425], ["Ge", 0.5504, 0.967, 0.3422], ["O", 0.8488, 0.8074, 0.8238], ["O", 0.6683, 0.2199, 0.4755], ["Ge", 0.1484, 0.2066, 0.1766], ["Ge", 0.8088, 0.9956, 0.6856], ["O", 0.7487, 0.0245, 0.8099], ["O", 0.283, 0.8458, 0.4509], ["Ge", 0.6289, 0.9959, 0.8925], ["Ba", 0.9705, 0.594, 0.9176], ["O", 0.6671, 0.0835, 0.9952], ["Ge", 0.4691, 0.5568, 0.4599], ["O", 0.6434, 0.8524, 0.9117], ["Ge", 0.3413, 0.6594, 0.8589], ["Ge", 0.848, 0.7542, 0.6919], ["Ba", 0.2421, 0.7664, 0.6376], ["Ba", 0.6298, 0.5488, 0.7442], ["O", 0.129, 0.0549, 0.8115], ["Ge", 0.9563, 0.3006, 0.0343], ["O", 0.0133, 0.6216, 0.1778], ["O", 0.8476, 0.3031, 0.6109], ["Ge", 0.6011, 0.4157, 0.3766], ["O", 0.1206, 0.9799, 0.0478], ["O", 0.4761, 0.9873, 0.4631], ["Ge", 0.0721, 0.9718, 0.1775], ["O", 0.1082, 0.328, 0.2387], ["Ba", 0.0046, 0.294, 0.4338], ["O", 0.2904, 0.0412, 0.3278], ["O", 0.3367, 0.5895, 0.4393], ["Ge", 0.3311, 0.9741, 0.446], ["Ba", 0.9521, 0.0336, 0.9389], ["O", 0.5273, 0.5714, 0.1034], ["O", 0.202, 0.5127, 0.1606], ["O", 0.2784, 0.647, 0.9912], ["Ba", 0.9877, 0.919, 0.4301], ["Ba", 0.2974, 0.9755, 0.9208], ["O", 0.5585, 0.8361, 0.3011], ["Ba", 0.2592, 0.4536, 0.5895], ["O", 0.8, 0.5721, 0.295], ["O", 0.3625, 0.4333, 0.9975], ["Ba", 0.4957, 0.1417, 0.648], ["O", 0.1376, 0.6149, 0.5313], ["O", 0.0948, 0.1442, 0.5972], ["O", 0.636, 0.3435, 0.2646], ["O", 0.4824, 0.4066, 0.4623], ["Ge", 0.7684, 0.7806, 0.9535], ["Ge", 0.9283, 0.626, 0.2972], ["O", 0.7468, 0.6782, 0.6401], ["O", 0.0892, 0.9132, 0.6181], ["O", 0.6846, 0.016, 0.3665], ["O", 0.8471, 0.4673, 0.7792], ["O", 0.107, 0.8714, 0.2662], ["Ge", 0.0659, 0.4735, 0.1964], ["O", 0.4989, 0.0683, 0.2491], ["O", 0.9716, 0.4338, 0.0896], ["O", 0.0185, 0.4972, 0.3315], ["Ge", 0.3589, 0.0537, 0.2037], ["Ba", 0.6976, 0.6998, 0.4333], ["O", 0.5655, 0.5558, 0.3468], ["O", 0.9456, 0.2753, 0.8963], ["O", 0.3694, 0.9481, 0.1145], ["O", 0.9765, 0.6917, 0.6703], ["O", 0.8309, 0.2648, 0.0862], ["Ge", 0.0002, 0.616, 0.5465], ["O", 0.0814, 0.1016, 0.2471], ["Ba", 0.1559, 0.2856, 0.8369], ["Ba", 0.5172, 0.7773, 0.101], ["O", 0.0784, 0.2191, 0.0504], ["Ba", 0.2089, 0.6896, 0.316], ["O", 0.8786, 0.1079, 0.4318], ["Ba", 0.7226, 0.4901, 0.1257], ["O", 0.629, 0.3177, 0.683], ["O", 0.2855, 0.1679, 0.1478], ["O", 0.3019, 0.2421, 0.6781], ["Ge", 0.9233, 0.415, 0.6741], ["O", 0.5321, 0.621, 0.5657], ["O", 0.7127, 0.0549, 0.5987], ["Ge", 0.7459, 0.1001, 0.4663], ["O", 0.2849, 0.5863, 0.7541], ["O", 0.595, 0.4173, 0.9417], ["O", 0.5107, 0.032, 0.8265], ["O", 0.9102, 0.8012, 0.0148], ["Ge", 0.2303, 0.1866, 0.5692], ["O", 0.302, 0.0597, 0.5574], ["O", 0.9234, 0.4973, 0.5528], ["Ba", 0.7315, 0.2723, 0.8701], ["O", 0.9508, 0.6901, 0.4333], ["O", 0.8399, 0.8773, 0.6122], ["Ge", 0.7109, 0.3235, 0.57], ["O", 0.4747, 0.6079, 0.8868], ["O", 0.3384, 0.7971, 0.833], ["O", 0.8811, 0.7749, 0.2715], ["Ge", 0.0713, 0.0328, 0.6851], ["O", 0.2097, 0.2772, 0.4668], ["O", 0.9304, 0.0609, 0.7144], ["Ge", 0.8645, 0.8374, 0.1475], ["O", 0.7039, 0.4334, 0.48]]}, "structure_after_r2scan": {"lattice_angstrom": [[12.028, 1.166, 0.06], [1.166, 12.219, -0.682], [0.06, -0.682, 12.392]], "sites_fractional": [["O", 0.9565, 0.9551, 0.1437], ["O", 0.7159, 0.6881, 0.9373], ["Ge", 0.2207, 0.5062, 0.0381], ["O", 0.7695, 0.8752, 0.0677], ["Ba", 0.7409, 0.1006, 0.1695], ["Ge", 0.4674, 0.5234, 0.0146], ["O", 0.0585, 0.4248, 0.731], ["O", 0.119, 0.4218, 0.0201], ["Ge", 0.5739, 0.9942, 0.368], ["O", 0.8394, 0.8278, 0.8306], ["O", 0.6866, 0.2521, 0.5136], ["Ge", 0.1693, 0.1954, 0.16], ["Ge", 0.822, 0.0193, 0.6888], ["O", 0.69, 0.0733, 0.7537], ["O", 0.3713, 0.8213, 0.4438], ["Ge", 0.5979, 0.0523, 0.8712], ["Ba", 0.9426, 0.5556, 0.9168], ["O", 0.6499, 0.1249, 0.9777], ["Ge", 0.4532, 0.5348, 0.4795], ["O", 0.613, 0.9082, 0.8928], ["Ge", 0.2908, 0.6359, 0.8464], ["Ge", 0.8116, 0.7722, 0.6951], ["Ba", 0.2606, 0.7539, 0.6059], ["Ba", 0.5981, 0.5906, 0.7648], ["O", 0.1599, 0.0354, 0.8174], ["Ge", 0.9555, 0.2759, 0.0421], ["O", 0.9466, 0.576, 0.1318], ["O", 0.8932, 0.3086, 0.5866], ["Ge", 0.6223, 0.3721, 0.4219], ["O", 0.1815, 0.9356, 0.0665], ["O", 0.4724, 0.0277, 0.4769], ["Ge", 0.1024, 0.9659, 0.1856], ["O", 0.1531, 0.3321, 0.2235], ["Ba", 0.9742, 0.3001, 0.3677], ["O", 0.3234, 0.9973, 0.3043], ["O", 0.3162, 0.5736, 0.4443], ["Ge", 0.3536, 0.9613, 0.4365], ["Ba", 0.0552, 0.8855, 0.9058], ["O", 0.4651, 0.6059, 0.1375], ["O", 0.1795, 0.5469, 0.1745], ["O", 0.1931, 0.6048, 0.943], ["Ba", 0.9757, 0.8908, 0.4358], ["Ba", 0.3432, 0.9548, 0.9252], ["O", 0.5944, 0.8555, 0.3266], ["Ba", 0.2205, 0.4425, 0.558], ["O", 0.7489, 0.6169, 0.2618], ["O", 0.3615, 0.4387, 0.0124], ["Ba", 0.5035, 0.2013, 0.6443], ["O", 0.097, 0.6761, 0.4998], ["O", 0.081, 0.1628, 0.6551], ["O", 0.6797, 0.2947, 0.3039], ["O", 0.4885, 0.3861, 0.4977], ["Ge", 0.7369, 0.8217, 0.9325], ["Ge", 0.8896, 0.6324, 0.2702], ["O", 0.685, 0.7358, 0.672], ["O", 0.0781, 0.9153, 0.6235], ["O", 0.6997, 0.0312, 0.4108], ["O", 0.8109, 0.4817, 0.7079], ["O", 0.1273, 0.8778, 0.2852], ["Ge", 0.058, 0.4621, 0.1753], ["O", 0.5218, 0.0779, 0.2629], ["O", 0.9476, 0.3712, 0.1599], ["O", 0.0018, 0.524, 0.3128], ["Ge", 0.4033, 0.0303, 0.1981], ["Ba", 0.6422, 0.6983, 0.4603], ["O", 0.5552, 0.5086, 0.3679], ["O", 0.9373, 0.3322, 0.9197], ["O", 0.4543, 0.9224, 0.1019], ["O", 0.9299, 0.6691, 0.6568], ["O", 0.8395, 0.2183, 0.0662], ["Ge", 0.9746, 0.6293, 0.5153], ["O", 0.0972, 0.1124, 0.2333], ["Ba", 0.1621, 0.2642, 0.8416], ["Ba", 0.602, 0.749, 0.1386], ["O", 0.0974, 0.1935, 0.0348], ["Ba", 0.2851, 0.6936, 0.2806], ["O", 0.8837, 0.1184, 0.3621], ["Ba", 0.6959, 0.4392, 0.174], ["O", 0.6483, 0.3557, 0.7127], ["O", 0.3133, 0.1351, 0.1336], ["O", 0.2889, 0.2393, 0.6513], ["Ge", 0.947, 0.429, 0.6473], ["O", 0.4906, 0.6258, 0.5825], ["O", 0.8459, 0.0843, 0.5752], ["Ge", 0.7806, 0.1317, 0.4576], ["O", 0.2928, 0.5599, 0.7219], ["O", 0.6004, 0.4469, 0.981], ["O", 0.4665, 0.0926, 0.8211], ["O", 0.9778, 0.7473, 0.0087], ["Ge", 0.1971, 0.1751, 0.569], ["O", 0.2475, 0.0313, 0.5286], ["O", 0.9848, 0.483, 0.5259], ["Ba", 0.7397, 0.2704, 0.8833], ["O", 0.8711, 0.6894, 0.4289], ["O", 0.8271, 0.8854, 0.6228], ["Ge", 0.7472, 0.3701, 0.6173], ["O", 0.4261, 0.6131, 0.9101], ["O", 0.2596, 0.7779, 0.8325], ["O", 0.8944, 0.7787, 0.2476], ["Ge", 0.0723, 0.0363, 0.707], ["O", 0.1519, 0.2597, 0.4717], ["O", 0.9295, 0.0522, 0.7747], ["Ge", 0.9111, 0.8238, 0.1201], ["O", 0.7079, 0.451, 0.508]]}, "run_times": ["r²SCAN and HSE06 on the channel's crystal in our DFT code (8 atoms): 8 s on 16 vCPUs (Intel Xeon).", "melt, quench and vibrations of the glass with PET-MAD, 6 runs (104 atoms): 1,744 to 1,913 s each on 4 vCPUs (AMD EPYC).", "r²SCAN relaxation of the glass in our DFT code, 6 runs (104 atoms): 133 to 1,072 s each on 16 vCPUs (AMD EPYC, Intel Xeon).", "levels of the glass in our DFT code, once with HSE06 and twice with dielectric-dependent PBE0, 6 runs (104 atoms): 379 to 655 s each on 16 vCPUs (AMD EPYC, Intel Xeon).", "melt and quench of the insulator on the channel with PET-MAD, 10 runs (279 atoms): 696 to 2,069 s each on 16 vCPUs (AMD EPYC, Intel Xeon).", "r²SCAN relaxation of the stack in our DFT code, 10 runs (375 atoms): 301 to 569 s each on 16 vCPUs (AMD EPYC, Intel Xeon)."]}